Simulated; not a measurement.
{"title": "On β-ZrF₄(100), one Zr atom takes 1 OiPr in exchange for the surface's halide", "sort": "ligand exchange", "process": "A model of a step in thermal atomic layer etching. Materials and reagents are varied systematically, so this pair needn't be a known or workable etch.", "surface": "β-ZrF₄(100). The reacting atom is one of the top Zr atoms, chosen for its low coordination. It starts with 6 F as neighbours, of which 1 F is terminal.", "notation": "Each energy is that of its equation's right side less the left, so it's negative where energy is released. What isn't in square brackets is a gas. OiPr is isopropoxide.", "series": [{"series": "On fluorides and fluorinated surfaces, a metal atom takes 1 OiPr in exchange for the surface's halide", "what_changes": "the surface", "here": "β-ZrF₄(100)"}, {"series": "On β-ZrF₄(100), one Zr atom takes 1 of an anionic ligand in exchange for the surface's halide", "what_changes": "the ligand", "here": "OiPr"}, {"series": "On β-ZrF₄(100), one Zr atom takes one OiPr after another", "what_changes": "their number", "here": 1}], "method": {"slab": "The slab was cut from the crystal, at r²SCAN+rVV10's lattice, as a stoichiometric and nonpolar one whose ending the learned potential PET-MAD chose. Both its sides were relaxed in r²SCAN+rVV10 before its lowest atoms were held. For this record DFT relaxed all but the 54 held atoms of the slab's 160 (Zr₃₂F₁₂₈), in a periodic cell of 12.59 by 12.59 Å at 75° (1.54 nm²) that is 32.5 Å high.", "dft": "Plane-wave PAW DFT in our DFT code, with a cutoff of 570 eV (around which the plane waves fade out), the Γ point alone, Gaussian smearing of 0.02 eV and a dipole correction. Each gas is one molecule in a box, at the same cutoff. Structures were converged on r²SCAN+rVV10's own forces, to 0.03 eV/Å unless a doubt says otherwise, by our optimiser, in which a learned potential only chooses the next point. Each energy is then a single point with a search for lower electronic states, magnetic ones included. The values in HSE06-D3(BJ), rev-vdW-DF2, RPBE and ωB97M-V are such single points on r²SCAN+rVV10's structures, and not those methods' own minima or saddles. RPBE has no dispersion term, so can put a state that dispersion binds, as it does a large adsorbed molecule, far too high. VASP 6.6.1 repeated r²SCAN+rVV10's single points, with its own PAW datasets and a cutoff of 600 eV.", "search": "Each changed surface was searched with the potential PET-MAD-S 1.6, learned from r²SCAN without spin, with D3(BJ) added, in 144 to 480 relaxations from random starts, short hot dynamics, ligands placed anew and hops of anions. Only forms in which every ligand is whole and bonded to the reacting atom, and no other metal atom has moved by over 1.6 Å, were counted. Those counts include a deeper search, from new starts and with more moves of anions, for the surface without its Zr atom and 4 F. The vacancy was also searched without the limit on moves, which gained 0.1 eV at most. Molecules' shapes and spins were searched with the learned potential OrbMol-v2. DFT relaxed the lowest one or few of each, and its own lowest is given. A lower form may exist.", "crystal": "The bulk crystal is ZrF₄ in the space group C2/c, relaxed in r²SCAN+rVV10, with a 3×3×4 mesh of k-points."}, "known_errors": ["This sort missed our check against the temperatures at which chlorosilanes and TiCl₄ begin to etch fluoride powders, which tests only an order. Over 17 cases, the energy of an atom's whole removal from one flat face in r²SCAN+rVV10 put 28 of 38 like pairs (74%) in the measured order, where the mark was 75% and chance gives 50%. Those cases rest on seven slabs, and no other ligand or sort of surface was tested.", "A search with twice the effort and another seed led DFT to a form of one of the changed surfaces over 0.1 eV lower in 11 of 46 repeated cases (by up to 1.33 eV). Those repeats were made without any deeper search. On halides, slabs with 1.5 to 2.1 times the atoms changed 12 cases' energies by 0.076 eV on average (2.1% of their mean size), and by at most 0.22. VASP, on the same structures and where it found the same total moments, changed 26 cases' energies by 0.035 eV on average (1.3% of their mean size), and by at most 0.18. A finer k-mesh changed 24 cases' energies by 0.007 eV on average (0.2% of their mean size), and by at most 0.08.", "With two or more ligands on the atom, one search alone can miss a far lower form. ", "Molecules and crystals passed our check of the changes between like cases, against measured or tabulated enthalpies, which include the vibrations that these energies lack. r²SCAN+rVV10's mean errors, with their shares of the enthalpies' mean size, were 0.17 eV (5%) for 19 sublimations of halides, 0.10 eV (9%) for 13 gaseous dimers and adducts, 0.31 eV (33%) for 9 gas reactions that each exchange two to four F for Cl (half of it from InF₃ alone) and 0.33 eV (35%) for 4 reactions that form gaseous acetylacetonates. In the first two groups its values mostly lie above the enthalpies. On r²SCAN+rVV10's structures the four shares were 4, 8, 50 and 52% in HSE06-D3(BJ); 11, 10, 39 and 46% in rev-vdW-DF2; 43, 42, 41 and 53% in RPBE; 4, 5, 35 and 24% in ωB97M-V.", "Energies are electronic ones, extrapolated to no smearing, with no zero-point, thermal or entropy terms and no spin–orbit coupling. They hold for this slab and coverage, and the slab's size wasn't varied for this case.", "These are differences between minima. No barrier was calculated, nor any decomposition of the ligands, and each gas is the one written molecule, though some would condense or form larger ones."], "values": [{"quantity": "energy to take up the last ligand from its acid", "definition": "[the starting surface] + iPrOH → [the surface with 1 OiPr on its Zr atom and 1 F fewer] + HF", "eV": {"r²SCAN+rVV10": -0.18, "HSE06-D3(BJ)": -0.26, "rev-vdW-DF2": -0.19, "RPBE": 0.15, "ωB97M-V": -0.2, "r²SCAN+rVV10 in VASP": -0.18}, "agreement": "The 4 methods with dispersion agree on the sign, and span 0.08 eV, or 44% of r²SCAN+rVV10's value. RPBE, without dispersion, has the opposite sign to r²SCAN+rVV10."}, {"quantity": "energy for the atom to leave with its ligands", "definition": "[the surface with 1 OiPr on its Zr atom and 1 F fewer] → [the surface without its Zr atom and 4 F] + ZrF₃(OiPr)", "eV": {"r²SCAN+rVV10": 3.98, "HSE06-D3(BJ)": 3.64, "rev-vdW-DF2": 3.08, "RPBE": 0.91, "ωB97M-V": 4.02, "r²SCAN+rVV10 in VASP": 3.97}, "agreement": "The 4 methods with dispersion agree on the sign, and span 0.94 eV, or 24% of r²SCAN+rVV10's value. RPBE, without dispersion, has the same sign as r²SCAN+rVV10."}, {"quantity": "energy for the atom to leave as its plain halide", "definition": "[the starting surface] → [the surface without its Zr atom and 4 F] + ZrF₄", "eV": {"r²SCAN+rVV10": 3.45, "HSE06-D3(BJ)": 3.1, "rev-vdW-DF2": 2.56, "RPBE": 0.65, "ωB97M-V": 3.49, "r²SCAN+rVV10 in VASP": 3.43}, "agreement": "The 4 methods with dispersion agree on the sign, and span 0.93 eV, or 27% of r²SCAN+rVV10's value. RPBE, without dispersion, has the same sign as r²SCAN+rVV10."}, {"quantity": "energy of the whole removal from this site", "definition": "[the starting surface] + iPrOH → [the surface without its Zr atom and 4 F] + ZrF₃(OiPr) + HF", "eV": {"r²SCAN+rVV10": 3.8, "HSE06-D3(BJ)": 3.38, "rev-vdW-DF2": 2.88, "RPBE": 1.06, "ωB97M-V": 3.82, "r²SCAN+rVV10 in VASP": 3.79}, "agreement": "The 4 methods with dispersion agree on the sign, and span 0.94 eV, or 25% of r²SCAN+rVV10's value. RPBE, without dispersion, has the same sign as r²SCAN+rVV10."}, {"quantity": "energy of the whole removal from the bulk crystal", "definition": "[one Zr atom's share of the bulk crystal] + iPrOH → ZrF₃(OiPr) + HF", "eV": {"r²SCAN+rVV10": 2.95, "HSE06-D3(BJ)": 2.57, "rev-vdW-DF2": 2.21, "RPBE": 0.79, "ωB97M-V": 2.95}, "agreement": "The 4 methods with dispersion agree on the sign, and span 0.74 eV, or 25% of r²SCAN+rVV10's value. RPBE, without dispersion, has the same sign as r²SCAN+rVV10."}], "states": {"about": "All of these are r²SCAN+rVV10's, unless a key names another method. An atom's number is its place in the cell, and a bonded neighbour is any atom within about 1.3 times the sum of the covalent radii. A slab's gap and edges are those of the whole thin slab at its k-points, surface states and underside included, so they aren't the material's own. Where a molecule has no bound empty level, its LUMO is a state of its box. The dipole is the whole cell's, and is positive where its positive end is on top. Numbers differ from state to state. Positions are those of the reacting atom, its ligands and their bonded neighbours, or of the atoms around a vacancy, with the vacuum along +z.", "each": [{"state": "the starting surface", "formula": "Zr₃₂F₁₂₈", "bonded_neighbours_Å": {"Zr25": "F143 1.87, F133 2.02, F110 2.03, F119 2.04, F124 2.05, F116 2.12"}, "bonds_that_tie_it_to_the_surface_Å": {"Zr25": [2.02, 2.03, 2.04, 2.05, 2.12]}, "bader_charges_e": {"Zr25": 2.88}, "gap_eV": {"r²SCAN+rVV10": 5.56, "HSE06-D3(BJ)": 7.06}, "band_edges_from_the_vacuum_eV": {"r²SCAN+rVV10": {"highest_filled": -10.82, "lowest_empty": -5.26}, "HSE06-D3(BJ)": {"highest_filled": -11.98, "lowest_empty": -4.92}}, "dipole_e_Å": 0.01, "positions_Å": "Zr25 15.18 11.83 17.91; F110 17.09 11.22 18.23; F116 15.98 12.85 16.23; F119 13.26 11.81 17.20; F124 15.23 10.32 16.52; F133 14.82 13.74 18.44; F143 14.66 11.03 19.52"}, {"state": "the surface with 1 OiPr on its Zr atom and 1 F fewer", "formula": "Zr₃₂C₃H₇OF₁₂₇", "other_starts_relaxed_by_dft_lie_higher_by_eV": [0.0, 0.01, 0.45], "bonded_neighbours_Å": {"Zr25": "O160 1.86, F142 2.05, F110 2.06, F119 2.06, F124 2.07, F116 2.17"}, "bonds_that_tie_it_to_the_surface_Å": {"Zr25": [2.05, 2.06, 2.06, 2.07, 2.17]}, "ligands'_bonds_to_metal_atoms_Å": ["OiPr: O160–Zr25 1.86"], "rise_from_its_starting_place_Å": 0.03, "bader_charges_e": {"Zr25": 2.8, "O160": -1.15, "sum over the ligands": -0.46}, "gap_eV": {"r²SCAN+rVV10": 3.6, "HSE06-D3(BJ)": 4.7}, "band_edges_from_the_vacuum_eV": {"r²SCAN+rVV10": {"highest_filled": -8.23, "lowest_empty": -4.63}, "HSE06-D3(BJ)": {"highest_filled": -8.99, "lowest_empty": -4.29}}, "dipole_e_Å": 0.54, "positions_Å": "Zr25 15.15 11.80 17.93; F110 17.10 11.20 18.24; F116 15.99 12.87 16.24; F119 13.27 11.86 17.10; F124 15.24 10.31 16.50; F142 14.81 13.75 18.47; O160 14.50 10.89 19.41; C161 13.87 10.18 20.49; C162 13.50 11.18 21.56; C163 14.81 9.09 20.98; H164 12.97 9.73 20.06; H165 12.85 11.95 21.15; H166 14.39 11.64 21.98; H167 12.96 10.68 22.37; H168 15.73 9.52 21.38; H169 15.08 8.41 20.17; H170 14.32 8.51 21.76"}, {"state": "iPrOH", "formula": "C₃H₈O", "bonded_neighbours_Å": {"H1": "O2 0.96"}, "bader_charges_e": {"H1": 0.55, "O2": -1.11}}, {"state": "HF", "formula": "HF", "bonded_neighbours_Å": {"H1": "F2 0.92"}, "bader_charges_e": {"H1": 0.72, "F2": -0.72}}, {"state": "the surface without its Zr atom and 4 F", "formula": "Zr₃₁F₁₂₄", "other_starts_relaxed_by_dft_lie_higher_by_eV": [0.0, 0.06, 0.11, 0.2], "bonded_neighbours_Å": {"F121": "Zr27 1.91", "F129": "Zr24 1.89", "F109": "Zr21 1.89", "Zr24": "F139 1.89, F129 1.89, F114 2.02, F115 2.12, F140 2.15, F120 2.17", "Zr21": "F109 1.89, F137 1.89, F138 2.05, F110 2.08, F112 2.13, F124 2.15", "Zr23": "F144 1.86, F111 2.04, F113 2.07, F116 2.07, F132 2.08, F123 2.09", "Zr26": "F89 2.03, F69 2.04, F120 2.05, F91 2.05, F67 2.09, F131 2.10, F128 2.11", "F116": "Zr23 2.07, Zr7 2.21"}, "gap_eV": {"r²SCAN+rVV10": 5.34, "HSE06-D3(BJ)": 6.87}, "dipole_e_Å": -0.05, "positions_Å": "Zr21 18.72 9.60 18.00; Zr23 11.12 11.19 16.97; Zr24 13.94 15.61 17.89; Zr26 16.74 14.57 15.05; F109 17.22 10.01 19.06; F116 12.07 10.85 15.17; F121 15.20 10.43 16.27; F129 13.27 13.93 18.42"}, {"state": "ZrF₃(OiPr)", "formula": "ZrC₃H₇OF₃", "bonded_neighbours_Å": {"Zr1": "O5 1.90, F2 1.91, F4 1.91, F3 1.91"}, "bader_charges_e": {"Zr1": 2.71, "F2": -0.71, "F3": -0.71, "F4": -0.71, "O5": -1.23}, "homo_lumo_gap_eV": {"r²SCAN+rVV10": 6.48, "HSE06-D3(BJ)": 7.58}, "positions_Å": "Zr1 11.10 8.76 8.38; F2 11.29 9.81 9.96; F3 12.56 7.53 8.24; F4 11.07 9.91 6.85; O5 9.47 7.79 8.46; C6 8.20 7.16 8.52; C7 7.49 7.36 7.20; C8 7.42 7.70 9.70; H9 8.39 6.09 8.67; H10 7.31 8.42 7.03; H11 8.08 6.97 6.37; H12 6.52 6.84 7.21; H13 7.98 7.57 10.63; H14 6.47 7.19 9.79; H15 7.23 8.77 9.56"}, {"state": "ZrF₄", "formula": "ZrF₄", "bonded_neighbours_Å": {"Zr1": "F5 1.90, F3 1.90, F2 1.90, F4 1.90"}, "bader_charges_e": {"Zr1": 2.75, "F5": -0.69}}]}, "run_times": ["r²SCAN+rVV10 relaxation in our DFT code, with the learned potential PET-MAD choosing the steps, 15 runs (155 to 170 atoms): 52 to 260 s each on 16 vCPUs (AMD EPYC, Intel Xeon).", "r²SCAN+rVV10 single point in our DFT code, with a search for lower electronic states, 15 runs (155 to 170 atoms): 105 to 415 s each on 16 vCPUs (AMD EPYC, Intel Xeon).", "search for low forms with the learned potential PET-MAD and D3(BJ), 3 runs (155 to 170 atoms): 1,749 to 3,396 s each on 16 vCPUs (Intel Xeon).", "search for low forms with the learned potential PET-MAD and D3(BJ), 3 runs (155 to 160 atoms): 2,904 to 3,748 s each on 32 vCPUs (AMD EPYC).", "rev-vdW-DF2 single point in our DFT code, with a search for lower electronic states, 4 runs (155 to 170 atoms): 51 to 151 s each on 16 vCPUs (AMD EPYC, Intel Xeon).", "RPBE single point in our DFT code, with a search for lower electronic states, 4 runs (155 to 170 atoms): 42 to 80 s each on 16 vCPUs (AMD EPYC).", "HSE06-D3(BJ) single point in our DFT code, with a search for lower electronic states, 2 runs (155 to 160 atoms): 21 to 23 s each on one H200.", "ωB97M-V single point in our DFT code, with a search for lower electronic states (160 atoms): 59 s on one H200.", "HSE06-D3(BJ) single point in our DFT code, with a search for lower electronic states (170 atoms): 1,933 s on 16 vCPUs (Intel Xeon).", "a run of our DFT code that needed more memory (170 atoms): 1,925 s on 16 vCPUs (Intel Xeon).", "ωB97M-V single point in our DFT code, with a search for lower electronic states, 3 runs (155 to 170 atoms): 62 to 73 s each on one H100.", "search for a molecule's low forms with the learned potential OrbMol-v2, 4 runs (2 to 15 atoms): 13 to 27 s each on 8 vCPUs (AMD EPYC, Intel Xeon).", "r²SCAN+rVV10 relaxation of a molecule in our DFT code, with the learned potential OrbMol-v2 choosing the steps, 4 runs (2 to 15 atoms): 12 to 35 s each on 16 vCPUs (AMD EPYC).", "r²SCAN+rVV10 single point of a molecule in our DFT code, with a search for lower electronic states, 3 runs (2 to 12 atoms): 32 to 44 s each on 8 vCPUs (AMD EPYC).", "rev-vdW-DF2 single point of a molecule in our DFT code, with a search for lower electronic states, 3 runs (2 to 12 atoms): 18 to 24 s each on 8 vCPUs (AMD EPYC).", "RPBE single point of a molecule in our DFT code, with a search for lower electronic states, 3 runs (2 to 12 atoms): 9 to 14 s each on 8 vCPUs (AMD EPYC).", "HSE06-D3(BJ) single point of a molecule in our DFT code, with a search for lower electronic states, 2 runs (2 to 12 atoms): 19 to 32 s each on 8 vCPUs (AMD EPYC).", "a run of our DFT code that needed more memory (12 atoms): 41 s on 8 vCPUs (AMD EPYC).", "ωB97M-V single point of a molecule in our DFT code, with a search for lower electronic states, 2 runs (5 to 12 atoms): 14 to 16 s each on one H200.", "ωB97M-V single point of a molecule in our DFT code, with a search for lower electronic states (2 atoms): 66 s on 8 vCPUs (AMD EPYC).", "HSE06-D3(BJ) single point in our DFT code, with a search for lower electronic states (155 atoms): 22 s on one H100.", "r²SCAN+rVV10 single point of a molecule in our DFT code, with a search for lower electronic states (15 atoms): 55 s on 16 vCPUs (Intel Xeon).", "rev-vdW-DF2 single point of a molecule in our DFT code, with a search for lower electronic states (15 atoms): 45 s on 16 vCPUs (AMD EPYC).", "RPBE single point of a molecule in our DFT code, with a search for lower electronic states (15 atoms): 45 s on 16 vCPUs (Intel Xeon).", "HSE06-D3(BJ) single point of a molecule in our DFT code, with a search for lower electronic states (15 atoms): 65 s on 16 vCPUs (AMD EPYC).", "ωB97M-V single point of a molecule in our DFT code, with a search for lower electronic states (15 atoms): 340 s on 16 vCPUs (Intel Xeon).", "HSE06-D3(BJ) single point of a molecule in our DFT code, with a search for lower electronic states (5 atoms): 12 s on one H200.", "r²SCAN+rVV10 single point of the bulk crystal in our DFT code, with a search for lower electronic states (30 atoms): 18 s on 16 vCPUs (AMD EPYC).", "rev-vdW-DF2 single point of the bulk crystal in our DFT code, with a search for lower electronic states (30 atoms): 11 s on 16 vCPUs (AMD EPYC).", "RPBE single point of the bulk crystal in our DFT code, with a search for lower electronic states (30 atoms): 10 s on 16 vCPUs (AMD EPYC).", "HSE06-D3(BJ) single point of the bulk crystal in our DFT code, with a search for lower electronic states (30 atoms): 23 s on one H200.", "ωB97M-V single point of the bulk crystal in our DFT code, with a search for lower electronic states (30 atoms): 36 s on one H200."]}